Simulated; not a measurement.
{"formula": "Y2TeSeS", "space_group": "C2/m", "property": "band gap", "method": {"name": "HSE06, without phonons or spin–orbit coupling, but for the values that name the coupling", "program": "dft", "known_error": "In our tests on 150 semiconductors to which it gave 1 to 4 eV, HSE06 missed the measured gap by 0.3 eV on average, and was up to about 1 eV too narrow in ionic ones."}, "notes": ["HSE06's band edges were sought on its k-mesh, at points where the ground state's bands lie at or near their edges, and where its own levels pointed to a narrower gap. So a place that symmetry doesn't fix is usually taken from those bands, and is only rough.", "The change that spin–orbit coupling makes to the gap is from HSE06 made self-consistent with it.", "Coordinates of k are in the reciprocal axes of the conventional cell."], "structure": {"cell": {"a": 16.117, "b": 4.362, "c": 11.047, "beta": 132.15}, "sites": [["Y", "4i", 0.0977, 0, 0.3656], ["Y", "4i", 0.3254, 0, 0.9352], ["Te", "4i", 0.3113, 0, 0.3704], ["Se", "4i", 0.4349, 0, 0.8121], ["S", "4i", 0.1311, 0, 0.8759]], "relaxed_in": "r²SCAN+rVV10", "starting_structure": "a calculated one from the Alexandria database"}, "values": {"band_gap_eV": 2.44, "gap_type": "indirect", "valence_top_at": "zone-boundary point k = (0, 0, 0.5)", "conduction_bottom_at": "zone-boundary point k = (1, 0, 0)", "least_direct_gap_eV": 2.72, "least_direct_gap_at": "near k = (0.42, 0, 0.3)", "band_gap_with_spin_orbit_eV": 2.42, "least_direct_gap_with_spin_orbit_eV": 2.63}, "ground_state": {"method": "r²SCAN+rVV10", "program": "dft", "energy_above_hull_meV_per_atom": 108, "band_gap_eV": 2.05, "band_gap_with_spin_orbit_eV": 2.03, "magnetic_order": "none"}, "run_times": {"this_property": ["HSE06 single point with band energies, 2 runs (10 atoms): 16 s (24 k-points, bands at 2 k-points) and 22 s (40 k-points, bands at 7 k-points) on 16 vCPUs (AMD EPYC).", "HSE06+SOC single point with band energies (10 atoms, 24 k-points, bands at 2 k-points): 1.8 min on 16 vCPUs (AMD EPYC).", "Together these used 38 vCPU-minutes."]}}